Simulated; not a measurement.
{"formula": "LaNiZn2Ga", "space_group": "Imm2", "property": "optical response and colour of a metal", "method": {"name": "r²SCAN", "program": "dft", "known_error": "In our tests on 21 metals, its reflectance near 633 nm missed the measured one by 4 percentage points in the median, but by 19 to 28 in copper, TiN and AuAl₂, and in an earlier test by 38 in VN."}, "notes": ["The spectrum is that of independent particles, without local fields or spin–orbit coupling. The free electrons' damping isn't calculated, but taken as 0.1 eV. The transitions between bands are smeared by 0.1 eV, and their lifetimes, which would smooth peaks and dips, are left out.", "A reflectance is a flat surface's at normal incidence, and the colour is that of its mirror reflection in daylight. They and ε are means over polarisations. The film is free-standing and has that mean ε, and the sunlight is AM1.5G. The sphere is far smaller than the wavelength, and a value for a range is a mean over photon energy. The dip is the lowest clear local minimum from 390 to 750 nm, and its place is only rough.", "r²SCAN misplaces the f levels of La, so the transitions from or to them are unreliable.", "The lowest plasmon is taken as the first energy at which ε₁ rises through zero with an ε₂ under 2, or under 5 if that zero is sharp. The strongest peak of energy loss can lie far higher. Over 8 eV ε₁ often grazes zero, so the plasmon can be many eV wide, and another zero could have counted. Its energy hasn't been tested against measurement."], "values": {"unscreened_plasma_energy_of_free_electrons_eV": 4.67, "least_unscreened_plasma_energy_over_polarisations_eV": 3.56, "polarisation_of_plasmon_and_onset": "along a", "lowest_plasmon_eV": 13.11, "interband_onset_eV": null, "reflectance_percent": {"450 nm": 58, "550 nm": 52, "633 nm": 58, "650 nm": 58}, "permittivity_at_633_nm": {"ε1": -5.5, "ε2": 15}, "dip_in_reflectance": {"wavelength_nm": 530, "reflectance_percent": 50}, "interband_ε2": {"0.5 eV": 93, "0.75 eV": 62, "1 eV": 39, "1.25 eV": 25, "1.5 eV": 18, "2 eV": 15, "3 eV": 9.2, "5 eV": 6.9}, "plasmonic_quality_−ε1/ε2_at_633_nm": 0.35, "colour_CIELAB": {"L*": 78, "a*": 6, "b*": -3, "C*": 6}, "sunlight_absorbed_by_an_opaque_piece_percent": 35, "daylight_through_a_10_nm_film_percent": 30, "width_of_hyperbolic_range_eV": 0.0, "absorption_of_a_small_sphere_in_water_um2_per_um3": {"400 to 700 nm": 20, "700 to 1350 nm": 5.1}, "mean_interband_ε2_from_800_to_2500_nm": 44}, "structure": {"cell": {"a": 4.211, "b": 4.252, "c": 10.277}, "sites": [["La", "2a", 0, 0, 0], ["Ni", "2a", 0, 0, 0.379], ["Zn", "2a", 0, 0, 0.6139], ["Zn", "2b", 0, 0.5, 0.2588], ["Ga", "2b", 0, 0.5, 0.7602]], "relaxed_in": "r²SCAN", "starting_structure": "a calculated one from the Alexandria database"}, "ground_state": {"method": "r²SCAN", "program": "dft", "energy_above_hull_meV_per_atom": 67, "magnetic_order": "none"}, "notes_on_the_results": {"notes": ["The free electrons' plasma energy is 4.67 eV (5.2 along a, 5.1 along b and 3.6 along c). The plasmon is given for light polarised along a, where the crystal conducts best. That polarisation's ε₁ first rises through zero at 3.65 eV, but with an ε₂ of 7.3 that is too damped to count as a plasmon. The lowest zero that is sharp, or has little loss, is the plasmon at 13.11 eV.", "Up to 8 eV, the mean ε₂ of the transitions between bands has a local peak of 11 at 4.2 eV. For light polarised along a, the ε₂ of the transitions between bands is already over 1 at 0.3 eV, the lowest energy that is looked at, so no onset is given. A clear window, in which it stays under 1 just above the plasmon, is looked for only where the plasmon lies under 5 eV.", "At 633 nm, depending on the polarisation, it reflects 61% along a, 57% along b and 55% along c, a contrast of 5 points by the unrounded values.", "Between 0.5 and 5 eV, a small sphere of it in water absorbs with its most prominent peak at 3.32 eV, where its cross-section for each volume is 45 μm² per μm³ and ε is −2.1 + 6.6i for the polarisation that absorbs most. By 5 eV that cross-section has risen further, to 78. The sphere's plasmon needs ε₁ near −3.5 and a small ε₂.", "From 3.59 eV to 4.27 eV, ε₁ is negative for one polarisation and positive for another, and that is the widest of several such stretches. But to count as hyperbolic it has to be larger in size than ε₂ in both, and no such range is 0.05 eV wide. Within that stretch it comes nearest at 4.11 eV, where ε is −0.32 + 12i along a, −1.6 + 11i along b and 1.4 + 9.4i along c."]}, "run_times": {"this_property": ["r²SCAN single point with independent-particle optics (5 atoms, 600 k-points, 80 bands, k·p interpolation between the k-points): 71 s on 4 vCPUs (AMD EPYC)."]}}